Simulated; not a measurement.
{"formula": "Hf3AsN", "space_group": "Cmcm", "property": "electric field gradients and quadrupole couplings", "method": {"name": "r²SCAN", "program": "dft", "known_error": "In our tests on 74 crystals, 83 quadrupole couplings of various elements lay typically 10% from the measured ones, and within 25% four times in five, though small ones can be far off."}, "notes": ["The gradients are for atoms at rest. Vzz is the tensor's principal value of largest size. A coupling is the size of eQVzz/h, for the isotope's tabulated quadrupole moment Q (Stone, IAEA, INDC(NDS)-0833, 2021). A site's number counts its element's sites in the structure's order.", "Spin–orbit coupling is left out, which can move the gradients at and beside Hf. In our tests it moved some heavy elements' by next to nothing, and Bi's in Bi₂Se₃ by over half."], "caution": "Some of these results are doubtful; see the notes after them.", "structure": {"cell": {"a": 3.42, "b": 11.116, "c": 8.412}, "sites": [["Hf", "4c", 0, 0.0572, 0.25], ["Hf", "8f", 0, 0.3669, 0.0557], ["As", "4c", 0, 0.7431, 0.25], ["N", "4a", 0, 0, 0]], "relaxed_in": "r²SCAN", "starting_structure": "a calculated one from the Alexandria database"}, "values": {"sites": {"Hf1": {"Vzz_1e21_V_per_m2": -26.1, "asymmetry": 0.88, "isotope": "177Hf", "quadrupole_coupling_size_MHz": 2127, "highest_NQR_line_MHz": 418}, "Hf2": {"Vzz_1e21_V_per_m2": 5.23, "asymmetry": 0.98, "isotope": "177Hf", "quadrupole_coupling_size_MHz": 426, "highest_NQR_line_MHz": 81.8}, "As": {"Vzz_1e21_V_per_m2": -6.12, "asymmetry": 0.24, "Vzz_axis": "along a", "isotope": "75As", "quadrupole_coupling_size_MHz": 46.0, "highest_NQR_line_MHz": 23.2}, "N": {"Vzz_1e21_V_per_m2": -2.03, "asymmetry": 0.74, "isotope": "14N", "quadrupole_coupling_size_MHz": 1.01, "highest_NQR_line_MHz": 0.94}}}, "ground_state": {"method": "r²SCAN", "program": "dft", "energy_above_hull_meV_per_atom": 0, "magnetic_order": "none"}, "notes_on_the_results": {"notes": ["By Löwdin's projections, As's p orbital along the axis of Vzz holds 1.27 electrons, and the two across it 1.25 each on average. These counts move charge from anions to cations, so they compare only between sites with like neighbours, and to about 0.03 electron. In our tests an imbalance of under 0.2 electron followed the gradient poorly.", "At Hf1, Hf2 and N, a coarser mesh of k-points may change the gradient by up to a quarter, or by 0.04 × 10²¹ V/m² where it is small.", "Where the asymmetry is near 1, Vzz's sign and axis say little."]}, "run_times": {"this_property": ["r²SCAN single point with electric field gradients, 2 runs (10 atoms): 21 s (1,176 k-points) and 43 s (2,430 k-points) on 16 vCPUs (AMD EPYC).", "r²SCAN single point (10 atoms, 576 k-points): 36 s on 4 vCPUs (AMD EPYC).", "Together these used 19 vCPU-minutes."]}}